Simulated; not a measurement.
{"series": "P on Se in ZnSe", "what_changes": "the dopant's concentration, and with it the shape of its ordered array", "about": "These values are gathered from the members' own records, and the series may have further members that aren't given here. A pair of members is compared in the methods that have both. The methods disagree on it if two put it in opposite orders, each by more than any stated margin, and it's otherwise too close to tell if one is within that margin. Signs are counted likewise. A percentage is null where the mean size is within the margin. Agreement between methods doesn't show that they're right.", "quantities": [{"quantity": "free electrons for each dopant, with holes negative", "methods_and_checks": ["Plane-wave PAW calculations in VASP 6.6.1 (our patched build) of ordered supercells with the undoped lattice, on r²SCAN's structures (with rVV10 in a layered host), with no spin–orbit coupling. Our own script unfolds their bands onto the host's."], "members": [{"member": "1.56% of the Se sites (3.4×10²⁰ cm⁻³)", "r²SCAN": -1.0, "TASK": -1.0, "LAK": -1.0}, {"member": "3.12% of the Se sites (6.9×10²⁰ cm⁻³)", "HSE06": -1.0, "r²SCAN": -1.0, "TASK": -1.0, "LAK": -1.0}, {"member": "6.25% of the Se sites (1.4×10²¹ cm⁻³)", "note": "In TASK and LAK it mixes so much with the band that its mass is rough.", "HSE06": -1.0, "r²SCAN": -1.0, "TASK": -1.0, "LAK": -1.0}], "agreement": {"margin": 0.15, "all methods": {"on_each_member's_sign": {"agree": 3, "disagree": 0}, "on_each_pair's_order": {"agree": 0, "disagree": 0, "too_close_to_tell": 3}}, "TASK against r²SCAN": {"on_each_member's_sign": {"agree": 3, "disagree": 0}, "on_each_pair's_order": {"agree": 0, "disagree": 0, "too_close_to_tell": 3}, "mean_difference": 0.0, "mean_absolute_difference_as_percent_of_the_mean_size": 0.0, "mean_absolute_difference_in_changes_between_members_as_percent_of_their_mean_size": null}, "LAK against r²SCAN": {"on_each_member's_sign": {"agree": 3, "disagree": 0}, "on_each_pair's_order": {"agree": 0, "disagree": 0, "too_close_to_tell": 3}, "mean_difference": 0.0, "mean_absolute_difference_as_percent_of_the_mean_size": 0.0, "mean_absolute_difference_in_changes_between_members_as_percent_of_their_mean_size": null}, "HSE06 against r²SCAN": {"on_each_member's_sign": {"agree": 2, "disagree": 0}, "on_each_pair's_order": {"agree": 0, "disagree": 0, "too_close_to_tell": 1}, "mean_difference": 0.0, "mean_absolute_difference_as_percent_of_the_mean_size": 0.0, "mean_absolute_difference_in_changes_between_members_as_percent_of_their_mean_size": null}}}, {"quantity": "the change in the gap between the host's band edges, at the undoped lattice, in eV", "methods_and_checks": ["Plane-wave PAW calculations in VASP 6.6.1 (our patched build) of ordered supercells with the undoped lattice, on r²SCAN's structures (with rVV10 in a layered host), with no spin–orbit coupling. Our own script unfolds their bands onto the host's. None of these functionals has the carriers' dynamical screening, which narrows a real doped crystal's gap, and only the hybrid has part of their exchange. The gap's narrowing by carriers missed our check: for Si in β-Ga₂O₃ and Zn in GaAs, HSE06 gave only about 12% of that inferred from measurements, and the meta-GGAs about 5%. For 11 isovalent dopants in tetrahedral hosts and In₂O₃, HSE06's change of gap, with the lattice free, always had the measured sign, and a median error of 0.02 eV, or 18% (15 to 34% in the meta-GGAs). It missed our check on the differences between one host's dopants. The array's shape matters. For 147 dopants in two shapes of cell, scaled to one concentration, r²SCAN's change of gap differed by a median of 0.012 eV (28% of it), and for one in ten by over 0.04 eV, or more than its own size. The edges are the host's own, at Γ and at Γ, and each is the mean of any states that the dopant splits, at one k-point of the cell. Its own states, a split-off one or another valley may lie further into the gap."], "members": [{"member": "1.56% of the Se sites (3.4×10²⁰ cm⁻³)", "r²SCAN": -0.053, "TASK": -0.066, "LAK": -0.06}, {"member": "3.12% of the Se sites (6.9×10²⁰ cm⁻³)", "HSE06": -0.076, "r²SCAN": -0.045, "TASK": -0.056, "LAK": -0.053}, {"member": "6.25% of the Se sites (1.4×10²¹ cm⁻³)", "note": "In TASK and LAK it mixes so much with the band that its mass is rough.", "HSE06": -0.078, "r²SCAN": -0.041, "TASK": -0.055, "LAK": -0.053}], "agreement": {"margin": 0.01, "all methods": {"on_each_member's_sign": {"agree": 3, "disagree": 0}, "on_each_pair's_order": {"agree": 0, "disagree": 0, "too_close_to_tell": 3}}, "TASK against r²SCAN": {"on_each_member's_sign": {"agree": 3, "disagree": 0}, "on_each_pair's_order": {"agree": 1, "disagree": 0, "too_close_to_tell": 2}, "mean_difference": -0.0127, "mean_absolute_difference_as_percent_of_the_mean_size": 27.3, "mean_absolute_difference_in_changes_between_members_as_percent_of_their_mean_size": null}, "LAK against r²SCAN": {"on_each_member's_sign": {"agree": 3, "disagree": 0}, "on_each_pair's_order": {"agree": 0, "disagree": 0, "too_close_to_tell": 3}, "mean_difference": -0.009, "mean_absolute_difference_as_percent_of_the_mean_size": 19.4, "mean_absolute_difference_in_changes_between_members_as_percent_of_their_mean_size": null}, "HSE06 against r²SCAN": {"on_each_member's_sign": {"agree": 2, "disagree": 0}, "on_each_pair's_order": {"agree": 0, "disagree": 0, "too_close_to_tell": 1}, "mean_difference": -0.034, "mean_absolute_difference_as_percent_of_the_mean_size": 79.1, "mean_absolute_difference_in_changes_between_members_as_percent_of_their_mean_size": null}}}, {"quantity": "the change in the gap once the lattice is free, in eV", "methods_and_checks": ["Plane-wave PAW calculations in VASP 6.6.1 (our patched build) of ordered supercells with the undoped lattice, on r²SCAN's structures (with rVV10 in a layered host), with no spin–orbit coupling. Our own script unfolds their bands onto the host's. None of these functionals has the carriers' dynamical screening, which narrows a real doped crystal's gap, and only the hybrid has part of their exchange. The gap's narrowing by carriers missed our check: for Si in β-Ga₂O₃ and Zn in GaAs, HSE06 gave only about 12% of that inferred from measurements, and the meta-GGAs about 5%. For 11 isovalent dopants in tetrahedral hosts and In₂O₃, HSE06's change of gap, with the lattice free, always had the measured sign, and a median error of 0.02 eV, or 18% (15 to 34% in the meta-GGAs). It missed our check on the differences between one host's dopants. The array's shape matters. For 147 dopants in two shapes of cell, scaled to one concentration, r²SCAN's change of gap differed by a median of 0.012 eV (28% of it), and for one in ten by over 0.04 eV, or more than its own size. The edges are the host's own, at Γ and at Γ, and each is the mean of any states that the dopant splits, at one k-point of the cell. Its own states, a split-off one or another valley may lie further into the gap. To that is added the undoped host's change of gap, in r²SCAN, under the strain that would free the doped cell."], "members": [{"member": "1.56% of the Se sites (3.4×10²⁰ cm⁻³)", "r²SCAN": -0.044, "TASK": -0.057, "LAK": -0.051}, {"member": "3.12% of the Se sites (6.9×10²⁰ cm⁻³)", "HSE06": -0.058, "r²SCAN": -0.027, "TASK": -0.038, "LAK": -0.035}, {"member": "6.25% of the Se sites (1.4×10²¹ cm⁻³)", "note": "In TASK and LAK it mixes so much with the band that its mass is rough.", "HSE06": -0.04, "r²SCAN": -0.003, "TASK": -0.017, "LAK": -0.015}], "agreement": {"margin": 0.01, "all methods": {"on_each_member's_sign": {"agree": 2, "disagree": 0, "too_close_to_tell": 1}, "on_each_pair's_order": {"agree": 3, "disagree": 0}}, "TASK against r²SCAN": {"on_each_member's_sign": {"agree": 2, "disagree": 0, "too_close_to_tell": 1}, "on_each_pair's_order": {"agree": 3, "disagree": 0}, "mean_difference": -0.0127, "mean_absolute_difference_as_percent_of_the_mean_size": 51.4, "mean_absolute_difference_in_changes_between_members_as_percent_of_their_mean_size": 7.3}, "LAK against r²SCAN": {"on_each_member's_sign": {"agree": 2, "disagree": 0, "too_close_to_tell": 1}, "on_each_pair's_order": {"agree": 3, "disagree": 0}, "mean_difference": -0.009, "mean_absolute_difference_as_percent_of_the_mean_size": 36.5, "mean_absolute_difference_in_changes_between_members_as_percent_of_their_mean_size": 12.2}, "HSE06 against r²SCAN": {"on_each_member's_sign": {"agree": 1, "disagree": 0, "too_close_to_tell": 1}, "on_each_pair's_order": {"agree": 1, "disagree": 0}, "mean_difference": -0.034, "mean_absolute_difference_as_percent_of_the_mean_size": 226.7, "mean_absolute_difference_in_changes_between_members_as_percent_of_their_mean_size": 25.0}}}, {"quantity": "the Fermi level's depth into the valence band, in eV", "methods_and_checks": ["Plane-wave PAW calculations in VASP 6.6.1 (our patched build) of ordered supercells with the undoped lattice, on r²SCAN's structures (with rVV10 in a layered host), with no spin–orbit coupling. Our own script unfolds their bands onto the host's. The rise of the absorption edge, or of the Fermi level over the valence edge, missed our check: for 10 donors in oxides and GaN, HSE06's was always above the measured one, by a median of 0.24 eV, or 82%, and the meta-GGAs' by 0.23 to 0.29 eV. It had the right order in 39 of the 41 pairs of one lab's samples that differ by over 0.05 eV. Between two shapes of cell, for 120 donors and acceptors in r²SCAN, the dopant's effect on the Fermi level differed by a median of 0.006 eV (2% of its depth), and for one in ten by over 0.04 eV (9%). Its effect on the mass differed by under 4% of the mass for nine in ten."], "members": [{"member": "1.56% of the Se sites (3.4×10²⁰ cm⁻³)", "r²SCAN": 0.081, "TASK": 0.079, "LAK": 0.077}, {"member": "3.12% of the Se sites (6.9×10²⁰ cm⁻³)", "HSE06": 0.127, "r²SCAN": 0.122, "TASK": 0.121, "LAK": 0.118}, {"member": "6.25% of the Se sites (1.4×10²¹ cm⁻³)", "note": "In TASK and LAK it mixes so much with the band that its mass is rough.", "HSE06": 0.191, "r²SCAN": 0.183, "TASK": 0.179, "LAK": 0.175}], "agreement": {"margin": 0.03, "all methods": {"on_each_member's_sign": {"agree": 3, "disagree": 0}, "on_each_pair's_order": {"agree": 3, "disagree": 0}}, "TASK against r²SCAN": {"on_each_member's_sign": {"agree": 3, "disagree": 0}, "on_each_pair's_order": {"agree": 3, "disagree": 0}, "mean_difference": -0.00233, "mean_absolute_difference_as_percent_of_the_mean_size": 1.8, "mean_absolute_difference_in_changes_between_members_as_percent_of_their_mean_size": 2.9}, "LAK against r²SCAN": {"on_each_member's_sign": {"agree": 3, "disagree": 0}, "on_each_pair's_order": {"agree": 3, "disagree": 0}, "mean_difference": -0.00533, "mean_absolute_difference_as_percent_of_the_mean_size": 4.1, "mean_absolute_difference_in_changes_between_members_as_percent_of_their_mean_size": 3.9}, "HSE06 against r²SCAN": {"on_each_member's_sign": {"agree": 2, "disagree": 0}, "on_each_pair's_order": {"agree": 1, "disagree": 0}, "mean_difference": 0.0065, "mean_absolute_difference_as_percent_of_the_mean_size": 4.3, "mean_absolute_difference_in_changes_between_members_as_percent_of_their_mean_size": 4.9}}}, {"quantity": "the holes' optical mass, in free electron masses", "methods_and_checks": ["Plane-wave PAW calculations in VASP 6.6.1 (our patched build) of ordered supercells with the undoped lattice, on r²SCAN's structures (with rVV10 in a layered host), with no spin–orbit coupling. Our own script unfolds their bands onto the host's. The masses missed our check against measured plasma energies: for 10 pairs of host and dopant, HSE06's median error was 32%, and the meta-GGAs' 19 to 34%. In HSE06, Mo in In₂O₃ got no mass, and counts as a miss. P in Ge was within 1%, Sn in In₂O₃ about 10% too light, C in GaAs 45% too heavy, and Nb in SrTiO₃ 65% too light. Two labs' masses for Al in ZnO themselves differ by a factor of 1.8. Between two shapes of cell, for 120 donors and acceptors in r²SCAN, the dopant's effect on the Fermi level differed by a median of 0.006 eV (2% of its depth), and for one in ten by over 0.04 eV (9%). Its effect on the mass differed by under 4% of the mass for nine in ten."], "members": [{"member": "1.56% of the Se sites (3.4×10²⁰ cm⁻³)", "r²SCAN": 0.771, "TASK": 0.793, "LAK": 0.817}, {"member": "3.12% of the Se sites (6.9×10²⁰ cm⁻³)", "HSE06": 0.67, "r²SCAN": 0.7, "TASK": 0.705, "LAK": 0.731}, {"member": "6.25% of the Se sites (1.4×10²¹ cm⁻³)", "note": "In TASK and LAK it mixes so much with the band that its mass is rough.", "HSE06": 0.664, "r²SCAN": 0.696, "TASK": 0.698, "LAK": 0.725}], "agreement": {"margin": 0.06, "all methods": {"on_each_member's_sign": {"agree": 3, "disagree": 0}, "on_each_pair's_order": {"agree": 2, "disagree": 0, "too_close_to_tell": 1}}, "TASK against r²SCAN": {"on_each_member's_sign": {"agree": 3, "disagree": 0}, "on_each_pair's_order": {"agree": 2, "disagree": 0, "too_close_to_tell": 1}, "mean_difference": 0.00967, "mean_absolute_difference_as_percent_of_the_mean_size": 1.3, "mean_absolute_difference_in_changes_between_members_as_percent_of_their_mean_size": null}, "LAK against r²SCAN": {"on_each_member's_sign": {"agree": 3, "disagree": 0}, "on_each_pair's_order": {"agree": 2, "disagree": 0, "too_close_to_tell": 1}, "mean_difference": 0.0353, "mean_absolute_difference_as_percent_of_the_mean_size": 4.9, "mean_absolute_difference_in_changes_between_members_as_percent_of_their_mean_size": null}, "HSE06 against r²SCAN": {"on_each_member's_sign": {"agree": 2, "disagree": 0}, "on_each_pair's_order": {"agree": 0, "disagree": 0, "too_close_to_tell": 1}, "mean_difference": -0.031, "mean_absolute_difference_as_percent_of_the_mean_size": 4.4, "mean_absolute_difference_in_changes_between_members_as_percent_of_their_mean_size": null}}}, {"quantity": "the holes' optical mass over that of the undoped host's rigid bands with as many, less one, in %", "methods_and_checks": ["Plane-wave PAW calculations in VASP 6.6.1 (our patched build) of ordered supercells with the undoped lattice, on r²SCAN's structures (with rVV10 in a layered host), with no spin–orbit coupling. Our own script unfolds their bands onto the host's. Between two shapes of cell, for 120 donors and acceptors in r²SCAN, the dopant's effect on the Fermi level differed by a median of 0.006 eV (2% of its depth), and for one in ten by over 0.04 eV (9%). Its effect on the mass differed by under 4% of the mass for nine in ten."], "members": [{"member": "1.56% of the Se sites (3.4×10²⁰ cm⁻³)", "r²SCAN": 15.0, "TASK": 18.0, "LAK": 18.0}, {"member": "3.12% of the Se sites (6.9×10²⁰ cm⁻³)", "HSE06": 1.0, "r²SCAN": 2.0, "TASK": 3.0, "LAK": 3.0}, {"member": "6.25% of the Se sites (1.4×10²¹ cm⁻³)", "note": "In TASK and LAK it mixes so much with the band that its mass is rough.", "HSE06": -3.0, "r²SCAN": -2.0, "TASK": -2.0, "LAK": -1.0}], "agreement": {"margin": 8.0, "all methods": {"on_each_member's_sign": {"agree": 1, "disagree": 0, "too_close_to_tell": 2}, "on_each_pair's_order": {"agree": 2, "disagree": 0, "too_close_to_tell": 1}}, "TASK against r²SCAN": {"on_each_member's_sign": {"agree": 1, "disagree": 0, "too_close_to_tell": 2}, "on_each_pair's_order": {"agree": 2, "disagree": 0, "too_close_to_tell": 1}, "mean_difference": 1.33, "mean_absolute_difference_as_percent_of_the_mean_size": null, "mean_absolute_difference_in_changes_between_members_as_percent_of_their_mean_size": 17.6}, "LAK against r²SCAN": {"on_each_member's_sign": {"agree": 1, "disagree": 0, "too_close_to_tell": 2}, "on_each_pair's_order": {"agree": 2, "disagree": 0, "too_close_to_tell": 1}, "mean_difference": 1.67, "mean_absolute_difference_as_percent_of_the_mean_size": null, "mean_absolute_difference_in_changes_between_members_as_percent_of_their_mean_size": 11.8}, "HSE06 against r²SCAN": {"on_each_member's_sign": {"agree": 0, "disagree": 0, "too_close_to_tell": 2}, "on_each_pair's_order": {"agree": 0, "disagree": 0, "too_close_to_tell": 1}, "mean_difference": -1.0, "mean_absolute_difference_as_percent_of_the_mean_size": null, "mean_absolute_difference_in_changes_between_members_as_percent_of_their_mean_size": null}}}, {"quantity": "the rise of the vertical absorption edge with holes, at the undoped lattice, in eV", "methods_and_checks": ["Plane-wave PAW calculations in VASP 6.6.1 (our patched build) of ordered supercells with the undoped lattice, on r²SCAN's structures (with rVV10 in a layered host), with no spin–orbit coupling. Our own script unfolds their bands onto the host's. None of these functionals has the carriers' dynamical screening, which narrows a real doped crystal's gap, and only the hybrid has part of their exchange. The rise of the absorption edge, or of the Fermi level over the valence edge, missed our check: for 10 donors in oxides and GaN, HSE06's was always above the measured one, by a median of 0.24 eV, or 82%, and the meta-GGAs' by 0.23 to 0.29 eV. It had the right order in 39 of the 41 pairs of one lab's samples that differ by over 0.05 eV."], "members": [{"member": "1.56% of the Se sites (3.4×10²⁰ cm⁻³)", "r²SCAN": 0.105, "TASK": 0.088, "LAK": 0.092}, {"member": "3.12% of the Se sites (6.9×10²⁰ cm⁻³)", "HSE06": 0.175, "r²SCAN": 0.2, "TASK": 0.181, "LAK": 0.182}, {"member": "6.25% of the Se sites (1.4×10²¹ cm⁻³)", "note": "In TASK and LAK it mixes so much with the band that its mass is rough.", "HSE06": 0.305, "r²SCAN": 0.332, "TASK": 0.306, "LAK": 0.305}], "agreement": {"margin": 0.03, "all methods": {"on_each_member's_sign": {"agree": 3, "disagree": 0}, "on_each_pair's_order": {"agree": 3, "disagree": 0}}, "TASK against r²SCAN": {"on_each_member's_sign": {"agree": 3, "disagree": 0}, "on_each_pair's_order": {"agree": 3, "disagree": 0}, "mean_difference": -0.0207, "mean_absolute_difference_as_percent_of_the_mean_size": 9.7, "mean_absolute_difference_in_changes_between_members_as_percent_of_their_mean_size": 4.0}, "LAK against r²SCAN": {"on_each_member's_sign": {"agree": 3, "disagree": 0}, "on_each_pair's_order": {"agree": 3, "disagree": 0}, "mean_difference": -0.0193, "mean_absolute_difference_as_percent_of_the_mean_size": 9.1, "mean_absolute_difference_in_changes_between_members_as_percent_of_their_mean_size": 6.2}, "HSE06 against r²SCAN": {"on_each_member's_sign": {"agree": 2, "disagree": 0}, "on_each_pair's_order": {"agree": 1, "disagree": 0}, "mean_difference": -0.026, "mean_absolute_difference_as_percent_of_the_mean_size": 9.8, "mean_absolute_difference_in_changes_between_members_as_percent_of_their_mean_size": 1.5}}}, {"quantity": "the lattice's mean linear strain over the dopants' density, in Å³", "methods_and_checks": ["r²SCAN in VASP 6.6.1 (our patched build): the stress of an ordered supercell, relaxed at the undoped lattice, over the host's stiffness. Against measured lattices, for 17 dopants in Si, Ge, diamond, GaAs, GaSb and two oxides, the median error in the strain over the dopants' density was 0.25 Å³, or 9%, with every sign right, which passed our check. In those oxides, Nb's in SrTiO₃ was 1% too large, and Sn's in In₂O₃ 37% too small. It has no layered host."], "members": [{"member": "1.56% of the Se sites (3.4×10²⁰ cm⁻³)", "r²SCAN": -2.04}, {"member": "3.12% of the Se sites (6.9×10²⁰ cm⁻³)", "r²SCAN": -2.04}, {"member": "6.25% of the Se sites (1.4×10²¹ cm⁻³)", "note": "In TASK and LAK it mixes so much with the band that its mass is rough.", "r²SCAN": -2.13}]}]}